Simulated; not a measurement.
{"formula": "Ag2GaAlSe4", "space_group": "I-4", "property": "point defect", "of": {"defect": "Ga on Ag's site", "site": ["Ag", "2a", 0, 0, 0]}, "method": {"name": "r²SCAN+rVV10 supercell at one k-point, searched from several starting structures in PBEsol, corrected for its size, and set against HSE06's band edges", "program": "VASP 6.6.1, with our DFT code for the band edges and the permittivity, and pydefect 0.10.1 for the correction", "known_error": "This sort of defect wasn't checked systematically, but donors' levels deeper than 0.1 eV were 0.4 eV from measured ones on average, and anion vacancies' 0.6 eV; formation energies were 0.5 eV off for Schottky and Frenkel pairs, nearly all in halides, and a like calculation of neutral oxygen vacancies was 0.8 eV off."}, "notes": ["Charges from +2 to 0 were calculated, in a supercell of 48 atoms whose images lie 10.9 Å apart. There, at one mean-value k-point, away from Γ, VASP relaxed 13 defect structures with PBEsol, and then, with r²SCAN+rVV10, the best at each charge that the defect held. A relaxation stops, often at its first step in the second functional, once it is predicted to gain under 4 meV more in the first or 8 meV in the second, and that gain is counted. One that runs out of steps may have up to 50 meV left. The size correction (after Kumagai and Oba) uses a static permittivity of 9.2 to 9.4 by axis. Of two sites it is on the one that is lowest at a charge of +2, by 0.02 eV in PBEsol. Its other charges were started only there, and on another site its levels may differ.", "The remaining notes are on the crystal's structure and ground state.", "r²SCAN+rVV10 puts Cu's and Ag's filled d levels too high, so such a compound's gap is typically 0.6 to 1.1 eV too narrow, and can close."], "caution": "Some of these results are doubtful; see the notes after them.", "values": {"host_band_gap_eV": 1.88, "stable_charges": [2, 1, 0], "further_charges_may_be_stable": true, "transition_levels": [{"charges": "+2/+1", "above_valence_band_eV": 1.01, "below_conduction_band_eV": 0.87}, {"charges": "+1/0", "above_valence_band_eV": 1.1, "below_conduction_band_eV": 0.78}], "formation_energy_with_fermi_level_at_valence_band_top_eV": {"+2": -0.52, "+1": 0.49, "0": 1.59}, "formation_energy_with_fermi_level_in_mid_gap_eV": 1.36, "growth_for_these_energies": {"favours_the_defect": "most", "chemical_potentials_from_elements_at_0_K_eV": {"Ga": -0.77, "Ag": 0.0}, "in_equilibrium_with": ["elemental Ag", "solid AgGaSe₂ from the Materials Project", "solid Ga₂Se₃ from the Materials Project"]}, "opposite_growth": {"chemical_potentials_from_elements_at_0_K_eV": {"Ga": -1.8, "Ag": -0.16}, "in_equilibrium_with": ["solid AgGaSe₂ from the Materials Project", "solid AgSe₂ (structure by analogy)", "solid Ag₉GaSe₆ from the Materials Project"], "adds_to_formation_energy_eV": 0.87}, "unpaired_electrons": {"+2": 0, "+1": 1, "0": 0}, "capture_of_a_carrier": {"charge_before": 1, "captures": "hole", "zero_phonon_line_eV": 1.01, "relaxation_energy_eV": 0.49, "mean_phonon_energy_meV": 20, "huang_rhys_factor": 24.4, "classical_barrier_to_nonradiative_capture_eV": 0.14, "emission_peak_if_radiative_eV": 0.52, "emission_width_at_300_K_eV": 0.39}}, "structure": {"cell": {"a": 5.985, "c": 10.886}, "sites": [["Ag", "2a", 0, 0, 0], ["Ag", "2c", 0, 0.5, 0.25], ["Ga", "2b", 0, 0, 0.5], ["Al", "2d", 0, 0.5, 0.75], ["Se", "8g", 0.2163, 0.2509, 0.6259]], "relaxed_in": "r²SCAN+rVV10", "starting_structure": "a calculated one from the Open Quantum Materials Database"}, "ground_state": {"method": "r²SCAN+rVV10", "program": "our DFT code", "energy_above_hull_meV_per_atom": 1, "magnetic_order": "none"}, "notes_on_the_results": {"notes": ["Aligned by the mean electrostatic potential, HSE06's valence-band top lies 0.38 eV below r²SCAN+rVV10's, and its conduction-band bottom 0.23 eV above r²SCAN+rVV10's, whose gap is 1.27 eV with the supercell's settings. Unless it is said below, a deep level stays put while those edges move, so its depth changes by that edge's shift.", "At a charge of +2, it has 4 Se at 2.47 Å, where Ag had 4 Se at 2.64 Å. At a charge of +1, with one unpaired electron and 36% of the atoms' spin on one Ga, it has 4 Se at 2.64 Å, where Ag had 4 Se at 2.64 Å. At a charge of 0, it has 3 Se at 2.66 to 2.76 Å, 1 Ag at 2.78 Å, 1 Al at 3.00 Å and 1 Ga at 3.23 Å, where Ag had 4 Se at 2.64 Å (of which 1 Se is now 3.88 Å away), and lies 1.5 Å off the site.", "These energies put the crystal 1 meV per atom above its competing phases of other formulas, which is within the functional's error, so it is taken as level with them, which narrows the chemical potentials' range or fixes them.", "At a charge of +1 the defect can capture a hole from the valence-band top, which frees 1.01 eV. The atoms then move, by 4.2 amu^½ Å in mass-weighted distance, and give 0.49 eV to phonons, so the emission peaks at 0.52 eV. Of that relaxation, 0.05 eV is the correction for the cell's size, mostly for the ions' polarisation beyond it. The motion and its forces are only those within the cell. By the forces that set off that motion, the phonons' mean energy is 20 meV, and so the Huang–Rhys factor is 24. That makes the band 0.24 eV wide at half its height in the cold, and 0.39 eV at 300 K. The two states' parabolas cross 0.14 eV up, which is the classical barrier to capture without light. Any error in HSE06's gap passes into these energies. Stiff modes rule the phonons' mean energy, so the Huang–Rhys factor is a lower bound. In our tests in GaN, this method's emission peaks were 0.15 to 0.9 eV too low.", "No run was made at a negative charge, since the search stops where PBEsol shows no level of the defect's own for more electrons, so such a state isn't ruled out.", "With the Fermi level less than 0.26 eV above the valence-band top its energy is below zero, so it would form until it had pushed the Fermi level back.", "The charge +1 is stable by only 0.05 eV, which is within this method's error, so it may not be stable at all. Only the nearest neighbours are listed, so longer bonds may be left out."]}, "run_times": {"this_property": ["Our DFT code, r²SCAN single point, 2 runs (8 atoms): 8 s (4×4×4 k-mesh) and 15 s (200 k-points) on 4 vCPUs (AMD EPYC).", "Our DFT code, r²SCAN single point with band energies, 3 runs (8 atoms): from 9 s (4×4×4 k-mesh, bands at 3 k-points) to 21 s (4×4×4 k-mesh, bands at 62 k-points) on 4 vCPUs (AMD EPYC), summing to 40 s.", "Our DFT code, HSE06 single point with band energies (8 atoms, 75 k-points, bands at 2 k-points): 57 s on 16 vCPUs (AMD EPYC).", "Our DFT code, r²SCAN DFPT Γ-point phonons, permittivity and Born charges with their ground state (8 atoms, 128 k-points, further k-points of its own for the field's response): 78 s on 16 vCPUs (AMD EPYC).", "pydefect, finite-size charge corrections, 12 runs: 2 to 3 s each on 4 vCPUs, summing to 26 s.", "Its runs, timed or not, include those on the perfect crystal, and any on an element, but not those behind its hull of competing phases."]}}